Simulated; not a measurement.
{"series": "HCl* → Cl* + H* on CoSi(100)", "what_changes": "the layer that covers the face", "about": "These values are gathered from the members' own records, and the series may have further members that aren't given here. A pair of members is compared in the methods that have both. The methods disagree on it if two put it in opposite orders, each by more than any stated margin, and it's otherwise too close to tell if one is within that margin. Signs are counted likewise. A percentage is null where the mean size is within the margin. Agreement between methods doesn't show that they're right.", "quantities": [{"quantity": "the top above the free molecule, in eV", "methods_and_checks": ["Plane-wave PAW DFT. rev-vdW-DF2 made the structures and vibrations, from starts that learned potentials proposed, and r²SCAN+rVV10, optB88-vdW and RPBE are single points on those structures. optB88-vdW is close kin to rev-vdW-DF2, so their agreement shows little. RPBE has no dispersion, so it binds large fragments too weakly, to the slab and to each other. A star marks what is adsorbed. Energies are electronic, with no zero-point energy unless they say so. PET-MAD ran with D3 dispersion. A covered cell keeps its whole layer, and no barrier to getting through that is counted. Against 15 barriers of small molecules on Ru, Rh, Ir and NiAl, derived from measurements (three are those of functionals that match molecular beams, one of them RPBE), the mean absolute error was 0.41 eV (46% of the mean size) in rev-vdW-DF2, 0.50 (55%) in r²SCAN+rVV10, 0.35 (39%) in optB88-vdW and 0.16 (18%) in RPBE. On average rev-vdW-DF2 put the 7 from the gas 0.56 eV (77%) too low, the 5 splittings on the surface 0.29 eV (31%) too low and the 3 recombinations 0.28 eV (22%) too high. In rev-vdW-DF2, 29 differences between them of over 0.2 eV (0.87 on average) were 58% off, and 86% had the right sign. So rev-vdW-DF2 missed our pass mark (0.2 eV and 25%, with differences under 50% off and 85% right in sign). RPBE met it. Trends between faces are barely tested. No measured case had a halogen, a precursor or a large ligand, or was on Mo or a silicide. That check is of clean faces. Among spectators only two values were checked, water's binding among O on Ru and CO's barrier to burning among O on Rh (with 0.44 of a layer, against the measured 0.5), and the mean absolute error was 0.18 eV (20% of the mean size) in rev-vdW-DF2, 0.33 (37%) in r²SCAN+rVV10, 0.18 (21%) in optB88-vdW and 0.27 (30%) in RPBE. These are too few for a pass."], "members": [{"member": "none", "rev-vdW-DF2": -0.37, "r²SCAN+rVV10": -0.48, "optB88-vdW": -0.34, "RPBE": 0.07}, {"member": "Cl*, 10 in the cell, or 8.5 a nm²", "note": "Its own record lists doubts.", "rev-vdW-DF2": 0.59, "r²SCAN+rVV10": 0.54, "optB88-vdW": 0.64, "RPBE": 1.46}], "agreement": {"margin": 0.05, "all methods but RPBE": {"on_each_member's_sign": {"agree": 2, "disagree": 0}, "on_each_pair's_order": {"agree": 1, "disagree": 0}}, "all methods": {"on_each_member's_sign": {"agree": 1, "disagree": 1}, "on_each_pair's_order": {"agree": 1, "disagree": 0}}, "r²SCAN+rVV10 against rev-vdW-DF2": {"on_each_member's_sign": {"agree": 2, "disagree": 0}, "on_each_pair's_order": {"agree": 1, "disagree": 0}, "mean_difference": -0.08, "mean_absolute_difference_as_percent_of_the_mean_size": 16.7, "mean_absolute_difference_in_changes_between_members_as_percent_of_their_mean_size": 6.3}, "optB88-vdW against rev-vdW-DF2": {"on_each_member's_sign": {"agree": 2, "disagree": 0}, "on_each_pair's_order": {"agree": 1, "disagree": 0}, "mean_difference": 0.04, "mean_absolute_difference_as_percent_of_the_mean_size": 8.3, "mean_absolute_difference_in_changes_between_members_as_percent_of_their_mean_size": 2.1}, "RPBE against rev-vdW-DF2": {"on_each_member's_sign": {"agree": 1, "disagree": 1}, "on_each_pair's_order": {"agree": 1, "disagree": 0}, "mean_difference": 0.655, "mean_absolute_difference_as_percent_of_the_mean_size": 136.5, "mean_absolute_difference_in_changes_between_members_as_percent_of_their_mean_size": 44.8}}}]}